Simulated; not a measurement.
{"formula": "Ba3Zr2O7", "space_group": "I4/mmm", "property": "Seebeck coefficient against doping and temperature", "of": {"carriers": "holes"}, "method": {"name": "Boltzmann equation at a constant relaxation time, on r²SCAN's bands with spin–orbit coupling", "program": "The DFT code and BoltzTraP2 26.3.1", "known_error": "In our only tests with gaps over 1 eV in r²SCAN, on three oxides and TiCoSb, whose gaps reach 2.2 eV, it fell short of all 14 measured coefficients, typically by a third. Our checks add no k-points between the lines that a note describes, so a value can occasionally be off by several times what they show, above all where many bands cross near an edge, as in a supercell."}, "notes": ["Each mass is that of one parabolic band with as many holes and the same conductivity or Seebeck coefficient.", "The values without an axis are for grains of all orientations side by side.", "While one sign of carrier conducts, the coefficient depends on how the relaxation time changes with energy, and not on its length. The second set of values has scattering in proportion to the density of states, which in doped crystals missed measurements by more, nearly always falling short, and sometimes had the wrong sign.", "Doping only moves the Fermi level in the static crystal's bands, which is crude at 10²¹ per cm³. Phonon drag and polarons are left out, and whether the crystal can be so doped or so heated isn't calculated.", "The remaining notes are on the crystal's structure and ground state.", "The gap in r²SCAN is typically 20 to 30% too narrow, by our tests."], "caution": "Some of these results are doubtful; see the notes after them.", "values": {"net_doping_per_cm3": [1e+18, 1e+19, 1e+20, 1e+21], "seebeck_coefficient_microvolt_per_K": {"300 K": [769, 571, 376, 192], "600 K": [844, 646, 447, 251], "900 K": [880, 682, 483, 285]}, "seebeck_coefficient_with_scattering_by_density_of_states_microvolt_per_K": {"300 K": [658, 461, 268, 125], "600 K": [798, 599, 403, 218], "900 K": [849, 650, 452, 258]}, "seebeck_coefficient_by_axis_microvolt_per_K": {"a": {"300 K": [773, 575, 379, 193], "600 K": [846, 648, 449, 253], "900 K": [892, 694, 496, 299]}, "c": {"300 K": [765, 567, 371, 192], "600 K": [841, 643, 445, 248], "900 K": [864, 665, 467, 267]}}, "conductivity_over_relaxation_time_1e18_per_ohm_m_s": {"300 K": [0.0075, 0.075, 0.74, 6.6], "600 K": [0.0058, 0.058, 0.57, 5.5], "900 K": [0.0051, 0.051, 0.5, 4.9]}, "conductivity_over_relaxation_time_by_axis_1e18_per_ohm_m_s": {"a": {"300 K": [0.0061, 0.061, 0.6, 5.5], "600 K": [0.0047, 0.047, 0.47, 4.5], "900 K": [0.0043, 0.043, 0.43, 4.2]}, "c": {"300 K": [0.01, 0.1, 1.0, 8.8], "600 K": [0.0079, 0.079, 0.78, 7.5], "900 K": [0.0066, 0.066, 0.66, 6.4]}}, "fermi_level_below_the_valence_band_top_eV": {"300 K": [-0.16, -0.1, -0.04, 0.03], "600 K": [-0.39, -0.27, -0.15, -0.02], "900 K": [-0.63, -0.45, -0.27, -0.09]}, "conductivity_mass_in_electron_masses": {"300 K": [3.7, 3.7, 3.8, 4.3], "600 K": [4.9, 4.9, 4.9, 5.1], "900 K": [5.6, 5.6, 5.6, 5.7]}, "seebeck_mass_in_electron_masses": {"300 K": [8.5, 8.5, 8.6, 9.0], "600 K": [7.5, 7.5, 7.5, 7.4], "900 K": [6.6, 6.6, 6.6, 6.5]}, "highest_power_factor_over_relaxation_time_1e10_W_per_m_K2_s": {"300 K": 24, "600 K": 35, "900 K": 40}, "doping_at_that_power_factor_per_cm3": {"300 K": 1e+21, "600 K": 1e+21, "900 K": 1e+21}, "seebeck_coefficient_at_that_power_factor_microvolt_per_K": {"300 K": 192, "600 K": 251, "900 K": 285}, "gap_of_these_bands_eV": 3.72}, "structure": {"cell": {"a": 4.204, "c": 21.853}, "sites": [["Ba", "2a", 0, 0, 0], ["Ba", "4e", 0, 0, 0.186], ["Zr", "4e", 0, 0, 0.4027], ["O", "2b", 0, 0, 0.5], ["O", "4e", 0, 0, 0.307], ["O", "8g", 0, 0.5, 0.0962]], "relaxed_in": "r²SCAN", "starting_structure": "a calculated one from the Materials Project"}, "ground_state": {"method": "r²SCAN", "program": "dft", "energy_above_hull_meV_per_atom": 0, "magnetic_order": "none"}, "notes_on_the_results": {"notes": ["The bands have a gap of 3.72 eV, against a gap of 3.72 eV without spin–orbit coupling.", "Within 0.3 eV of their top, the valence bands have maxima at the zone-boundary point k = (0.5, 0.5, 0) (2 valleys), at the zone-boundary point k = (0.5, 0, 0.5) (2 valleys, 0.04 eV lower), at a point near k = (0.19, 0, 0) (4 valleys, 0.05 eV lower), at the zone-boundary point k = (0, 0, 1) (one valley, 0.15 eV lower) and further off at other points. Here k is in the reciprocal axes of the conventional cell. Valleys with a barrier of under 15 meV between them count as one. Where two bands cross, the interpolation can make the crossing look like a valley.", "The sums count the calculated bands' states within 1.2 eV of the band edges, with BoltzTraP2's limit on the Fermi function's argument (fd._FD_XMAX) set to 60. For the second set, our script finds the mean squared velocity at each energy in bins of 0.005 meV, on up to eight randomly shifted k-meshes.", "BoltzTraP2 interpolated the bands from 378 k-points that symmetry leaves distinct, and misses further points near the edges by about 1 meV. The crystal's lattice planes lie up to 10.9 Å apart, so each k-point near a band edge was put on a line of 12 across the zone, at right angles to those planes. As a check, the sums were repeated with lines of half as many, and with a Fourier series that is smoother from one line to the next, each time with other random shifts. That changes the given tables of Seebeck coefficients and conductivities by 3% or less, with a coefficient's size taken as at least 86 μV/K and at most 500.", "The highest power factor is sought among the dopings of 10¹⁷ to 10²¹ per cm³ that give the coefficient the carriers' own sign, and leave the Fermi level within 0.5 eV of the gap. At 300, 600 and 900 K it is still rising at one of those limits."]}, "run_times": {"this_property": ["r²SCAN+SOC single point with band energies, 4 runs (12 atoms, 64 k-points): from 10 s (bands at 30 k-points) to 29 s (bands at 213 k-points) on 16 vCPUs (AMD EPYC), summing to 80 s.", "BoltzTraP2, band interpolation and Boltzmann transport, 3 runs (12 atoms, 16 bands): from 50 s (230 irreducible k-points) to 56 s (378 irreducible k-points) on 4 vCPUs (AMD EPYC), summing to 2.6 min.", "BoltzTraP2, band interpolation and search for valleys (12 atoms, 16 bands, 171 irreducible k-points): 4 s on 4 vCPUs (AMD EPYC).", "Together these used 32 vCPU-minutes."]}}